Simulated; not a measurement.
{"formula": "CuScO2", "space_group": "R-3m", "property": "refractive index and optical absorption", "method": {"name": "r²SCAN by independent particles, moved to HSE06's gap, without excitons, local fields, phonons or spin–orbit coupling", "program": "dft", "known_error": "In our tests on 54 crystals with direct gaps over 1.2 eV, it missed the refractive index measured below the gap by 3% on average, while Abbe numbers were about a quarter too high, and absorption near the edge was often only half the measured."}, "notes": ["The onsets share the error of HSE06's gap. In our tests on 80 compounds of Cu or Ag, HSE06 missed the measured gap by 0.35 eV on average, and was usually too narrow.", "Coordinates of k are in the reciprocal axes of the conventional cell.", "The remaining notes are on the crystal's structure and ground state.", "r²SCAN binds monovalent Cu in oxides too weakly against divalent Cu and the metal, by about 0.1 eV for each Cu atom in our test against measurement. So it makes Cu₂O unstable against CuO and Cu, though the real one is stable.", "r²SCAN puts Cu's and Ag's filled d levels too high, so such a compound's gap is typically 0.8 to 1.5 eV too narrow, and can close."], "values": {"refractive_index_at_long_wavelengths": 2.19, "electronic_permittivity": 4.81, "refractive_index_at_589_nm": 2.3, "refractive_index_at_589_nm_by_polarisation": {"across c": 2.36, "along c": 2.16}, "birefringence_at_long_wavelengths": 0.158, "birefringence_at_589_nm": 0.201, "abbe_number": 15, "onset_of_direct_absorption_at_1_per_μm_eV": 3.65, "onset_above_band_gap_eV": 0.05, "onset_of_direct_absorption_at_10_per_μm_eV": 3.73, "direct_absorption_at_589_nm_per_μm": 0, "efficiency_of_an_ideal_solar_cell_0.5_μm_thick_by_direct_absorption_percent": 0.7}, "structure": {"cell": {"a": 3.216, "c": 17.031}, "sites": [["Cu", "3a", 0, 0, 0], ["Sc", "3b", 0, 0, 0.5], ["O", "6c", 0, 0, 0.107]], "relaxed_in": "r²SCAN", "starting_structure": "a measured one from the Crystallography Open Database"}, "measured": ["The measured optical gap is 3.97 eV, the exciton's peak, at 20 K, by optical absorption, on a film, taken here to be of the form with space group R-3m (Hiraga et al., Applied Physics Letters, 2009).", "A measured optical gap includes the effect of vibrations, which usually narrow it, by as much as 1 eV in the widest gaps. The exciton's binding lowers it too, and only some calculations include that. It can lie above a calculated one where the gap is indirect or forbidden, or where it is read from a Tauc plot, which depends on the kind of transition that is assumed."], "ground_state": {"method": "r²SCAN", "program": "dft", "energy_above_hull_meV_per_atom": 12, "magnetic_order": "none"}, "notes_on_the_results": {"notes": ["Every transition is moved up by 1.19 eV, which makes the least direct gap 3.65 eV, as in HSE06. The band gap in HSE06 is 3.60 eV, and without phonons nothing is absorbed between the two.", "The transition across r²SCAN's least direct gap, at the zone-boundary point k = (0.5, 0, 0.5), is allowed: its Kane energy 2|p|²/m is 1.9 eV, as a mean over polarisations (2.4 across c and 0.98 along c).", "Up to 11 eV, the mean ε₂, smoothed, has 5 peaks, of which the lowest in energy and the most prominent are 6.4 at 5.2 eV, 5.3 at 7.7 eV, 6.0 at 8.3 eV and 4.1 at 9.5 eV."]}, "run_times": {"this_property": ["HSE06 single point with band energies, 2 runs (4 atoms, 196 k-points): 11 s (bands at 1 k-point) and 16 s (bands at 3 k-points) on 16 vCPUs.", "r²SCAN single point with independent-particle optics, 2 runs (4 atoms, 432 k-points): 4 s (1 k-point for the optics, 12 empty bands) and 46 s (18 empty bands) on 4 vCPUs (AMD EPYC).", "Together these used 11 vCPU-minutes."]}}